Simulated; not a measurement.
{"formula": "La6Ga2Si", "space_group": "Immm", "property": "plasma frequency and Fermi velocity", "method": {"name": "r²SCAN", "program": "The DFT code and BoltzTraP2 26.3.1", "known_error": "In our tests on 28 metals, its plasma frequencies missed the measured ones by 13% in the median and were mostly too high, most of all in the magnets Fe and FeSn, at 1.7 and 2.6 times the measured."}, "notes": ["BoltzTraP2 interpolated the bands from 1245 irreducible k-points. The sums over the Fermi surface are at 300 K, without spin–orbit coupling. The plasma frequency is Drude's, unscreened. All electrons are taken to have one mean free path λ, which isn't calculated. Correlations that make electrons heavier are left out."], "values": {"plasma_frequency_eV": 1.48, "rms_fermi_velocity_1e5_m_per_s": 1.76, "resistivity_times_mean_free_path_1e-16_ohm_m2": 43.3, "lowest_plasma_frequency_eV": 1.37, "highest_plasma_frequency_eV": 1.59, "resistivity_times_mean_free_path_along_best_axis_1e-16_ohm_m2": 38.7, "resistivity_times_mean_free_path_along_worst_axis_1e-16_ohm_m2": 51.7}, "structure": {"cell": {"a": 9.988, "b": 10.414, "c": 10.675}, "sites": [["La", "8l", 0, 0.3064, 0.2488], ["La", "8m", 0.2123, 0, 0.1681], ["La", "8n", 0.2617, 0.3293, 0], ["Ga", "4g", 0, 0.1338, 0], ["Ga", "4i", 0, 0, 0.3807], ["Si", "2b", 0, 0.5, 0.5], ["Si", "2d", 0.5, 0, 0.5]], "relaxed_in": "r²SCAN", "starting_structure": "a calculated one from the Alexandria database"}, "ground_state": {"method": "r²SCAN", "program": "dft", "energy_above_hull_meV_per_atom": 82, "magnetic_order": "none"}, "notes_on_the_results": {"notes": ["The plasma frequency is 1.59 eV along b, 1.48 along a and 1.37 along c, with a root mean square of 1.48. On their own k-mesh, these sums have 0.84 states per eV and atom at the Fermi level.", "The resistivity times λ is 38.7 × 10⁻¹⁶ Ω m² along b, 41.5 along a and 51.7 along c, with a harmonic mean of 43.3."]}, "run_times": {"this_property": ["r²SCAN single point with band energies, 9 runs (18 atoms, 96 k-points): from 18 s (bands at 38 k-points) to 5.2 min (bands at 1,245 k-points) on 16 vCPUs, summing to 17 min.", "BoltzTraP2, band interpolation and Boltzmann transport, 5 runs (18 atoms, 13 bands): from 2 s (38 irreducible k-points) to 10 s (1,245 irreducible k-points) on 4 vCPUs (AMD EPYC), summing to 21 s.", "Together these used 4.6 vCPU-hours."]}}